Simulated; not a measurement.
{"formula": "ScHfFeCu", "space_group": "P4mm", "property": "optical response and colour of a metal", "method": {"name": "r²SCAN", "program": "dft", "known_error": "In our tests on 21 metals, its reflectance near 633 nm missed the measured one by 4 percentage points in the median, but by 19 to 28 in copper, TiN and AuAl₂, and in an earlier test by 38 in VN."}, "notes": ["The spectrum is that of independent particles, without local fields or spin–orbit coupling. The free electrons' damping isn't calculated, but taken as 0.1 eV. The transitions between bands are smeared by 0.1 eV, and their lifetimes, which would smooth peaks and dips, are left out.", "A reflectance is a flat surface's at normal incidence, and the colour is that of its mirror reflection in daylight. They and ε are means over polarisations. The film is free-standing and has that mean ε, and the sunlight is AM1.5G. The sphere is far smaller than the wavelength, and a value for a range is a mean over photon energy. The dip is the lowest clear local minimum from 390 to 750 nm, and its place is only rough.", "r²SCAN puts the filled d bands of Cu too high, so any transitions from them begin too low, in a true metal by some tenths of an eV. These are the figures of the magnetic order that is given, and can change much with that order. The plasma energy and colour can be far off if the moments are false.", "The lowest plasmon is taken as the first energy at which ε₁ rises through zero with an ε₂ under 2, or under 5 if that zero is sharp. The strongest peak of energy loss can lie far higher. Over 8 eV ε₁ often grazes zero, so the plasmon can be many eV wide, and another zero could have counted. Its energy hasn't been tested against measurement.", "The remaining notes are on the crystal's structure and ground state.", "r²SCAN puts the magnetic metals Cr, Fe and Co too low in energy beside many of their compounds, so one that has been made can seem unstable, most of all where that element is among its competing phases.", "r²SCAN can give a metal moments that are too large, or that the real one lacks, and can choose the wrong order."], "values": {"unscreened_plasma_energy_of_free_electrons_eV": 4.99, "polarisation_of_plasmon_and_onset": "none, as they are those of the mean ε", "lowest_plasmon_eV": 13.63, "interband_onset_eV": null, "reflectance_percent": {"450 nm": 44, "550 nm": 45, "633 nm": 46, "650 nm": 47}, "permittivity_at_633_nm": {"ε1": 0.74, "ε2": 13}, "dip_in_reflectance": {"wavelength_nm": 390, "reflectance_percent": 41}, "interband_ε2": {"0.5 eV": 33, "0.75 eV": 30, "1 eV": 20, "1.25 eV": 16, "1.5 eV": 16, "2 eV": 13, "3 eV": 12, "5 eV": 9.0}, "colour_CIELAB": {"L*": 73, "a*": -1, "b*": 1, "C*": 1}, "sunlight_absorbed_by_an_opaque_piece_percent": 45, "daylight_through_a_10_nm_film_percent": 32, "width_of_hyperbolic_range_eV": 0.0, "absorption_of_a_small_sphere_in_water_um2_per_um3": {"400 to 700 nm": 17, "700 to 1350 nm": 7.8}, "mean_interband_ε2_from_800_to_2500_nm": 22}, "structure": {"cell": {"a": 3.201, "c": 6.388}, "sites": [["Sc", "1a", 0, 0, 0], ["Hf", "1a", 0, 0, 0.4751], ["Fe", "1b", 0.5, 0.5, 0.2556], ["Cu", "1b", 0.5, 0.5, 0.7323]], "relaxed_in": "r²SCAN", "starting_structure": "a calculated one from the Alexandria database"}, "ground_state": {"method": "r²SCAN", "program": "dft", "energy_above_hull_meV_per_atom": 103, "magnetic_order": "ferromagnetic"}, "notes_on_the_results": {"notes": ["The mean ε₁ first rises through zero at 1.87 eV, but with an ε₂ of 14 that is too damped to count as a plasmon. The lowest zero that is sharp, or has little loss, is the plasmon at 13.63 eV.", "The mean ε₂ of the transitions between bands is already over 1 at 0.3 eV, the lowest energy that is looked at, so no onset is given. A clear window, in which it stays under 1 just above the plasmon, is looked for only where the plasmon lies under 5 eV.", "At 633 nm, depending on the polarisation, it reflects 47% across c and 43% along c, a contrast of 4 points.", "The absorption of a small sphere of it in water has no strong, clear peak between 0.5 and 5 eV, but rises to 58 μm² per μm³ by 5 eV. The sphere's plasmon needs ε₁ near −3.5 and a small ε₂.", "From 1.64 eV to 1.93 eV, ε₁ is negative for one polarisation and positive for another, and that is the widest of several such stretches. But to count as hyperbolic it has to be larger in size than ε₂ in both, and no such range is 0.05 eV wide. Within that stretch it comes nearest at 1.90 eV, where ε is 0.56 + 15i across c and −0.51 + 12i along c."]}, "run_times": {"this_property": ["r²SCAN single point with independent-particle optics (4 atoms, 3,600 k-points, 1,800-point k-mesh for the optics, 75 bands, k·p interpolation between the k-points, spin-polarised): 1.9 min on 4 vCPUs (AMD EPYC)."]}}